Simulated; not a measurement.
{"formula": "Tl2SnCl6", "space_group": "Fm-3m", "property": "effective masses", "method": {"name": "r²SCAN+rVV10 without spin–orbit coupling or phonons, as the bare bands' conductivity masses, averaged over each edge's carriers at 300 K", "program": "The DFT code and BoltzTraP2 26.3.1", "known_error": "In our tests against HSE06 with spin–orbit coupling, r²SCAN's mean masses were 8% off for the electrons of 12 semiconductors and 13% off for the holes of nine, which were mostly too light."}, "notes": ["The distance to the next band is the least at one k-point, among the states within 0.1 eV of the edge.", "The remaining notes are on the crystal's structure and ground state.", "Without spin–orbit coupling, the gap in r²SCAN+rVV10 of a halide of Tl or Pb is typically about 10% too narrow."], "values": {"electron_mass_mₑ": 0.45, "electron_density_of_states_mass_mₑ": 0.44, "effective_density_of_conduction_states_at_300_K_per_cm3": 7.3e+18, "conduction_bottom_at": "Γ", "distance_to_the_next_conduction_band_eV": 4.01, "hole_mass_mₑ": 1.5, "hole_density_of_states_mass_mₑ": 5.6, "effective_density_of_valence_states_at_300_K_per_cm3": 3.3e+20, "valence_top_at": "X", "distance_to_the_next_valence_band_eV": 0.0}, "structure": {"cell": {"a": 9.87}, "sites": [["Tl", "8c", 0.25, 0.25, 0.25], ["Sn", "4a", 0, 0, 0], ["Cl", "24e", 0.247, 0, 0]], "relaxed_in": "r²SCAN+rVV10", "starting_structure": "a measured one from the Crystallography Open Database"}, "ground_state": {"method": "r²SCAN+rVV10", "program": "dft", "energy_above_hull_meV_per_atom": 0, "magnetic_order": "none"}, "run_times": {"this_property": ["r²SCAN+rVV10 single point with band energies, 2 runs (9 atoms, 4×4×4 k-mesh): 9 s (bands at 16 k-points) and 9 s (bands at 29 k-points) on 4 vCPUs (AMD EPYC).", "r²SCAN+rVV10 single point with band energies, 4 runs (9 atoms, 4×4×4 k-mesh): from 6 s (bands at 84 k-points) to 11 s (bands at 320 k-points) on 16 vCPUs (AMD EPYC), summing to 36 s.", "BoltzTraP2, band interpolation and Boltzmann transport (9 atoms, 5 bands, 344 irreducible k-points): 8 s on 4 vCPUs (Intel Xeon).", "Together these used 11 vCPU-minutes."]}}